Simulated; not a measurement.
{"formula": "Ti3VS8", "space_group": "R-3m", "property": "plasma frequency and Fermi velocity", "method": {"name": "r²SCAN+rVV10", "program": "The DFT code and BoltzTraP2 26.3.1", "known_error": "In our tests on 28 metals, its plasma frequencies missed the measured ones by 13% in the median and were mostly too high, most of all in the magnets Fe and FeSn, at 1.7 and 2.6 times the measured."}, "notes": ["BoltzTraP2 interpolated the bands from 951 irreducible k-points. The sums over the Fermi surface are at 300 K, without spin–orbit coupling, averaged over magnetic domains. The plasma frequency is Drude's, unscreened. All electrons are taken to have one mean free path λ, which isn't calculated. Correlations that make electrons heavier are left out.", "These are the figures of the magnetic order that is given, and can change much with that order.", "The remaining notes are on the crystal's structure and ground state.", "Without a U, r²SCAN+rVV10 can turn an insulating sulfide or selenide with moments into a metal, as r²SCAN did GaV₄S₈ in our tests, though most such metals had no gap in HSE06 either.", "r²SCAN+rVV10 can give a metal moments that are too large, or that the real one lacks, and can choose the wrong order."], "caution": "Some of these results are doubtful; see the notes after them.", "structure": {"cell": {"a": 6.733, "c": 17.822}, "sites": [["Ti", "9d", 0.5, 0, 0.5], ["V", "3b", 0, 0, 0.5], ["S", "6c", 0, 0, 0.2468], ["S", "18h", 0.1645, 0.8355, 0.5793]], "relaxed_in": "r²SCAN+rVV10", "starting_structure": "a calculated one from the Alexandria database"}, "values": {"plasma_frequency_eV": 1.56, "rms_fermi_velocity_1e5_m_per_s": 2.34, "resistivity_times_mean_free_path_1e-16_ohm_m2": 51.2, "lowest_plasma_frequency_eV": 0.14, "highest_plasma_frequency_eV": 1.91, "resistivity_times_mean_free_path_along_best_axis_1e-16_ohm_m2": 34.3, "resistivity_times_mean_free_path_along_worst_axis_1e-16_ohm_m2": null}, "ground_state": {"method": "r²SCAN+rVV10", "program": "dft", "energy_above_hull_meV_per_atom": 36, "magnetic_order": "antiferromagnetic", "kind_of_order_is_decided_in_this_method": false}, "notes_on_the_results": {"notes": ["The plasma frequency is 1.91 eV in the ab plane and 0.14 along c, with a root mean square of 1.56. On their own k-mesh, these sums have 0.33 states per eV and atom at the Fermi level.", "The resistivity times λ is 34.3 × 10⁻¹⁶ Ω m² in the ab plane and 4000 along c, with a harmonic mean of 51.2. A product of over 999 isn't given as a value, since it is only rough, and the k-mesh's noise can make it far too low.", "A plasma frequency under 0.2 eV may be mostly the k-mesh's noise.", "The remaining notes are on the crystal's structure and ground state.", "The crystal's relaxation began in space group C2/m with 12 atoms in the primitive cell, and ended within 0.03 Å of the higher symmetry of space group R-3m.", "The magnetic order is undecided, since the lowest states are too close to rank with confidence."]}, "run_times": {"this_property": ["r²SCAN+rVV10 single point with band energies, 9 runs (24 atoms, 192 k-points, spin-polarised): from 49 s (bands at 57 k-points) to 2.3 min (bands at 320 k-points) on 16 vCPUs (AMD EPYC), summing to 15 min.", "BoltzTraP2, band interpolation and Boltzmann transport, 4 runs (24 atoms): from 4 s (22 bands, 57 irreducible k-points) to 7 s (24 bands, 951 irreducible k-points) on 4 vCPUs (AMD EPYC), summing to 20 s.", "Together these used 4.1 vCPU-hours."]}}